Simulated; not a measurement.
{"formula": "Ba4Sr2Y3Sb3O18", "space_group": "P1", "property": "Bader charges", "method": {"name": "r²SCAN, with Bader's analysis of the density", "program": "our DFT code", "known_error": "In our tests on over 100 crystals, our DFT code's and VASP's mean charges of an element differed by 0.01 e in the median, and by about 0.3 e at most, in perchlorates, where our DFT code's match a calculation with all the electrons."}, "notes": ["A Bader charge is not an oxidation state: in a salt it's usually smaller, and in an alloy it also counts how the atoms share the space.", "Our own script averages the atoms' charges, and gives any maximum of the density on a bond between two like atoms of a non-metal or metalloid to those atoms.", "The values leave out spin–orbit coupling.", "The remaining notes are on the crystal's structure and ground state.", "The gap in r²SCAN is typically 20 to 30% too narrow, by our tests."], "structure": {"cell": {"a": 5.931, "b": 5.92, "c": 13.259, "alpha": 102.81, "beta": 103.1, "gamma": 90.27}, "sites": [["Ba", "1a", 0, 0, 0], ["Ba", "1a", 0.168, 0.1702, 0.3337], ["Ba", "1a", 0.3379, 0.3349, 0.6692], ["Ba", "1a", 0.6695, 0.6676, 0.3343], ["Sr", "1a", 0.5076, 0.4965, 0.0002], ["Sr", "1a", 0.8459, 0.8268, 0.6638], ["Y", "1a", 0.2554, 0.7532, 0.5022], ["Y", "1a", 0.5846, 0.0825, 0.1659], ["Y", "1a", 0.92, 0.4161, 0.8342], ["Sb", "1a", 0.0844, 0.5824, 0.1657], ["Sb", "1a", 0.4211, 0.9173, 0.8343], ["Sb", "1a", 0.7546, 0.2537, 0.5027], ["O", "1a", 0.1871, 0.6871, 0.3241], ["O", "1a", 0.1668, 0.7151, 0.8498], ["O", "1a", 0.218, 0.1863, 0.8364], ["O", "1a", 0.3048, 0.3303, 0.1672], ["O", "1a", 0.3048, 0.8151, 0.6775], ["O", "1a", 0.3322, 0.786, 0.1463], ["O", "1a", 0.525, 0.0339, 0.9911], ["O", "1a", 0.5179, 0.035, 0.519], ["O", "1a", 0.5334, 0.5052, 0.502], ["O", "1a", 0.6264, 0.6522, 0.8411], ["O", "1a", 0.6533, 0.1503, 0.3444], ["O", "1a", 0.6793, 0.1037, 0.8111], ["O", "1a", 0.8401, 0.371, 0.182], ["O", "1a", 0.8539, 0.3698, 0.6595], ["O", "1a", 0.8649, 0.8352, 0.1657], ["O", "1a", 0.9774, 0.0041, 0.5074], ["O", "1a", 0.9956, 0.4684, 0.4863], ["O", "1a", 0.9701, 0.479, 0.0091]], "relaxed_in": "r²SCAN", "starting_structure": "a calculated one from the Materials Project"}, "values": {"mean_charges_e": {"Ba": 1.57, "Sr": 1.64, "Y": 2.22, "Sb": 3.05, "O": -1.41}, "mean_basin_volumes_Å3": {"Ba": 22.5, "Sr": 17.5, "Y": 11.8, "Sb": 8.7, "O": 14.2}}, "ground_state": {"method": "r²SCAN", "program": "our DFT code", "energy_above_hull_meV_per_atom": 12, "magnetic_order": "none"}, "run_times": {"this_property": ["Our DFT code, r²SCAN single point with Bader charges (30 atoms, 120 k-points): 31 s on 16 vCPUs (AMD EPYC)."]}}